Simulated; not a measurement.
{"formula": "Na3Sc2PuS6", "space_group": "C2/m", "property": "magnetic ground state among collinear orders", "method": {"name": "r²SCAN", "program": "dft", "known_error": "On compounds of Ce, Yb and the actinides in our tests, it told rightly whether a magnet has a net moment or is an antiferromagnet in 29 of 41, and gave moments to 30 of 43 that have no magnetic order."}, "notes": ["The moments are spins alone, and a site's is that within a sphere whose radius is about 0.4 of its atom's shortest bond.", "The values with spin–orbit coupling rest on a further run, with no atom moved and the spins started along c. All the others leave it out. A small change in an actinide's spin doesn't show that the coupling matters little.", "A partly filled 5f shell has several states in r²SCAN, and a calculation can end in one that is up to 0.1 eV per atom above the lowest, with another gap and another ranking of the magnetic orders.", "The moments on plutonium are the spins alone, without the orbital moment, which opposes the spin and is usually as large or larger. The real moments on plutonium, and their order, may be quite different, or they may vanish. With five 5f electrons plutonium's real moment is about 1 μB at most, and with six it is zero, so a larger spin here doesn't mean a larger real moment.", "r²SCAN puts the filled 5f levels of plutonium too high and the empty ones too low, so the real gap may be much wider than r²SCAN's.", "With spin–orbit coupling a gap in r²SCAN is usually too narrow, so it needn't be nearer the real one than the gap without."], "caution": "Some of these results are doubtful; see the notes after them.", "values": {"magnetic_order": "antiferromagnetic", "kind_of_order_is_decided_in_this_method": false, "net_moment_μB_per_formula_unit": 0.0, "site_moments_μB": {"Pu": [4.67, -4.67]}, "with_spin_orbit": {"sizes_of_spin_moments_μB": {"Pu": 4.5}}, "without_it_on_the_same_k_points": {"sizes_of_spin_moments_μB": {"Pu": 4.67}}, "list_of_orders": [{"order": "spins opposed in all of the Pu–Pu pairs at 6.71 Å, none at 6.72 Å and none at 6.95 Å", "energy_meV_per_magnetic_atom": -0.2}, {"order": "spins opposed in all of the Pu–Pu pairs at 6.71 Å, none at 6.72 Å and all at 6.95 Å", "energy_meV_per_magnetic_atom": -0.2}, {"order": "spins opposed in none of the Pu–Pu pairs at 6.71 Å, none at 6.72 Å and all at 6.95 Å", "energy_meV_per_magnetic_atom": -0.1}, {"order": "parallel spins", "energy_meV_per_magnetic_atom": 0}, {"order": "the ground state's order (spins opposed in half of the Pu–Pu pairs at 6.71 Å, all at 6.72 Å and all at 6.95 Å)", "energy_meV_per_magnetic_atom": 0.7}]}, "structure": {"cell": {"a": 6.723, "b": 11.604, "c": 6.948, "beta": 108.87}, "sites": [["Na", "2a", 0, 0, 0], ["Na", "4g", 0, 0.335, 0], ["Sc", "4h", 0, 0.1669, 0.5], ["Pu", "2d", 0, 0.5, 0.5], ["S", "4i", 0.2231, 0, 0.7222], ["S", "8j", 0.2495, 0.3248, 0.7207]], "relaxed_in": "r²SCAN", "starting_structure": "a calculated one from the Alexandria database"}, "ground_state": {"method": "r²SCAN", "program": "dft", "energy_above_hull_meV_per_atom": 13}, "notes_on_the_results": {"notes": ["By their coarse meshes of k-points, the list's energies can be several meV off.", "The magnetic order is undecided, since the lowest states are too close to rank with confidence. One of them has a net moment of 5.0 μB per formula unit, and the values are for another. Spins are opposed in half of the Pu–Pu pairs at 6.71 Å and in all at 6.72 Å. The spins form alternating (1 1 −1) layers, 5.0 Å apart. With its spins parallel, the net moment is 5.00 μB per formula unit, which counts the spin outside the spheres too.", "This is the lowest state found from six collinear starts. The list's distances and energies, per Pu, are from rougher runs with fewer k-points, on the structure relaxed from parallel spins. With the full k-points, and relaxed only where that promised a gain, this state lies 0.4 meV per Pu below parallel spins. Relaxing this order promised next to no gain, so its structure is the one to which the parallel start relaxed. The order that is lowest in the list has no final run to set against this one, so the pattern of the opposed spins is in doubt. In the rougher runs, an opposed order at +0.8 meV per Pu has a gap in r²SCAN that is 0.06 eV wider than parallel spins'. The list leaves out further states, from +0.8 up."]}}